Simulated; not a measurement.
{"subject": "A step of wet etching: the B–O bond of B(OH)₂–OSi(OH)₃, attacked in water by H₃O⁺ (hydrolysis), with 1 further water molecule", "context": "The cluster is a free molecule that stands for one site of borosilicate glass, with no lattice to hold it. The etchant is met in acid baths. Clusters and etchants are crossed systematically, so this needn't be a workable etch, and one step's rate isn't a film's etch rate.", "cluster_smiles": "O[Si](O)(O)[O:2][B:1](O)O", "etchant_smiles": "[OH3+:3]", "numbered_atoms": "1 is the centre, 2 leaves it, and 3 or an atom like it attacks. Protons on N, O, S and halogens are free to move, so the names are of the starting forms.", "total_charge": 1, "method": {"search": "A learned potential (OrbMol-v2), with a correction for the solvent that we fitted to DFT, searched at random for the complexes, intermediates and saddles, with protons passing directly or by way of the other molecules. It kept only paths on which the named etchant breaks the named bond, though a water may bind the centre too, and which leave the cluster's other bonds whole. So an attack by another of the molecules, on another bond or on a capping group may be faster. Most of that search ran on a quicker network that we taught to copy the potential, which then refined the lowest. All structures are closed shells, so no path by way of radicals, or of the solid's own electrons and holes, was searched.", "structures_and_vibrations": "B3LYP-D4 in PySCF, in a C-PCM continuum of water with SMD's radii (but at least 2 Å for metals), then converged the lowest candidates, followed each saddle downhill to both its ends by relaxations in short steps, and gave the vibrations, by differences of its forces. Its basis is def2-SVP on H to F, and def2-TZVP on heavier atoms without the main groups' f functions, with diffuse functions on N, chalcogens and halogens. Every structure, vibration and energy here is from DFT or beyond. ", "energies": "Final energies are single points by PySCF, in the def2-TZVPD basis with density fitting, in SMD's continuum of water at 25 °C, with SMD18's radii for Br and I and at least 2 Å for each metal. Elements past Kr have def2's scalar-relativistic core potentials, and there is no other relativity, no spin–orbit coupling and no counterpoise correction. The second continuum is C-PCM, with 1.2 times the van der Waals radii (1.32 Å for H, and at least 2.4 Å for metals) and no surface tensions. The values in a vacuum are on the same structures. There most ions with two or more negative charges don't bind their last electrons, which only the basis holds in. CCSD(T) is a composite estimate of its basis limit in a vacuum, with ωB97M-V's solvation energy added: Hartree–Fock in quadruple zeta, MP2's correlation extrapolated from triple and quadruple zeta (both by PySCF), and Psi4's DLPNO-CCSD(T) less its local MP2 in triple zeta, with its normal cut-offs, but for a tight one on pairs and looser ones on triples. The bases are jun-cc-pV(n+d)Z for H, B to F and Al to Cl, cc-pwCVnZ for the d block, and aug-cc-pwCVnZ less its highest diffuse shell for the heavier p block, with core potentials from Cu on. The d block's outer cores and the heavier p block's d shells are correlated, and other cores are frozen. On 14 small reactions of ours, the local approximation was 0.014 eV (0.6% of their mean size) from canonical CCSD(T) on average, and at most 0.04 eV (3%), and bound every complex a little too weakly.", "charges_and_bond_orders": "Charges, Wiberg's bond orders (both in intrinsic atomic orbitals) and frontier levels are ωB97M-V's in SMD. Atoms are numbered by their lines in that point's own structure, and angles are in degrees.", "free_energies": "A free energy adds to each method's energy the zero-point and thermal terms of a rigid rotor and harmonic oscillator, with Grimme's free-rotor entropy for soft modes, at 1 mol/L. Each state is the lowest arrangement that was found for it, with no symmetry number or entropy of conformers, so values are for one bond. Changes of conformer and of hydrogen bonds, the moves of protons away from an intermediate's centre or within the reactants' and products' complexes, and a metal's uptake of water are all taken to be fast.", "barriers_and_rates": "The barrier is the largest rise in free energy along the path, from the separate reactants, their complex, or any intermediate that is reached before that rise's top. B3LYP-D4, with estimated thermal terms, judges which minima off the path are so reached. But where such a minimum seemed deep enough to raise the barrier, and its way in lay within about 30 kJ/mol of that top, ωB97M-V at 25 °C settles it for all methods. Every method's barrier is along the path that is lowest by ωB97M-V, which needn't be its own lowest. Rates are Eyring's, with no tunnelling or recrossing. The continuum is that of pure water at 25 °C at every temperature, which is a rough stand-in for a hot or concentrated bath, and its own entropy is counted in the energy. Bringing molecules together costs a gas's entropy here, so a barrier from the separate reactants probably grows too fast with temperature, by roughly 15 kJ/mol in 100 K, and these rates give no reliable activation energy."}, "known_errors": "These calculations missed their check against measurements, in every method. On 31 measured rates of molecules in water, ωB97M-V's barriers are 13 kJ/mol (17%) off on average, which is over a hundredfold in rate. It orders 49 of 53 clearly different pairs of molecules' rates rightly, but its differences are about as far off as the measured ones are large. Against 19 etch rates of Si, Ge and their compounds, each taken as one site's barrier, it's 27 kJ/mol (30%) off, and orders only 16 of 21 clear pairs rightly, so it doesn't predict selectivities. Its 22 activation energies are 30 kJ/mol (51%) too low on average. No molecule tested an oxidation, fluoride's attack on Si, or any bond of Si or Ge but Si–O, and nothing tested HfO₂, ZrO₂, a low-k film or any III–V compound but AlN. For four reactions of fluoroborates, ωB97M-V's barriers are 16 kJ/mol (17%) off on average. The continuum alone hydrates a small ion too weakly, so with few waters the separate reactants lie too high, by tens of kJ/mol where there are none, and the levels above them are too low. The barrier can still be much higher, with so little water to carry a proton or hydrate the group that leaves. Water's own path also runs in such a bath, so a barrier above water's doesn't mean that this etchant slows the step. In our own tests, three new searches in place of the one, with an earlier and less thorough way of following them up, moved 102 barriers by 4 kJ/mol (6%) on average, 13 of them by over 10, and by at most 26. Converging and vibrating the structures again in a triple-zeta basis on every atom moved 21 smaller cases' barriers by 1.2 kJ/mol (1.4%) on average, and by at most 4. The forces leave out the grid's response. Adding it, on a finer grid, moved 34 structures' free energies by 0.3 kJ/mol on average (0.4% of a typical barrier), and by at most 3.", "separate_reactants": {"about": "The zero of every level is the cluster alone at 1 mol/L, and the etchant together with its waters at 1 mol/L, each in the continuum.", "cluster": {"centre": "B2", "centre's_charge": 0.99, "centre's_neighbours": [{"atoms": "B2–O4", "group": "O(Si), which leaves", "length_ang": 1.375, "bond_order": 0.94, "charge": -0.89, "hydrogen_bonds_accepted": 0}, {"atoms": "B2–O1", "group": "OH", "length_ang": 1.367, "bond_order": 1.01, "charge": -0.75, "hydrogen_bonds_accepted": 0, "angle_from_the_leaving_atom": 121}, {"atoms": "B2–O3", "group": "OH", "length_ang": 1.369, "bond_order": 1.0, "charge": -0.75, "hydrogen_bonds_accepted": 0, "angle_from_the_leaving_atom": 119}], "highest_filled_eV": -11.565, "lowest_empty_eV": 0.49}, "etchant_with_its_waters": {"molecules": "H₃O⁺ + H₂O", "highest_filled_eV": -13.067}}, "mechanism": "associative: the centre takes a new group, and the bond breaks afterwards", "lowest_path_found": [{"point": "the reactants' complex", "molecules": "BSiH₅O₆ + H₃O⁺ + H₂O", "free_energy_at_25_C_kJ_per_mol": {"ωB97M-V": 20.1, "PBE0-D3(BJ)": 13.4, "r²SCAN-D4": 16.2, "LC-ωPBE-D3(BJ)": 19.7, "CCSD(T)": 20.9, "ωB97M-V in C-PCM": 22.5}, "energy_without_thermal_terms_by_ωB97M-V_kJ_per_mol": -36.9, "centre": "B6", "centre's_charge": 1.01, "centre's_neighbours": [{"atoms": "B6–O5", "group": "O(Si), which leaves", "length_ang": 1.364, "bond_order": 0.96, "charge": -0.87, "hydrogen_bonds_accepted": 0}, {"atoms": "B6–O7", "group": "OH", "length_ang": 1.381, "bond_order": 0.95, "charge": -0.7, "hydrogen_bonds_accepted": 1, "angle_from_the_leaving_atom": 120}, {"atoms": "B6–O8", "group": "OH", "length_ang": 1.363, "bond_order": 1.03, "charge": -0.74, "hydrogen_bonds_accepted": 0, "angle_from_the_leaving_atom": 121}]}, {"point": "saddle 1", "what": "Between the two ends of its descents, B6–O10 forms.", "unstable_mode_per_cm": "196i", "that_mode_mostly_changes": ["B6–O10"], "free_energy_at_25_C_kJ_per_mol": {"ωB97M-V": 56.2, "PBE0-D3(BJ)": 56.3, "r²SCAN-D4": 55.8, "LC-ωPBE-D3(BJ)": 58.3, "CCSD(T)": 59.5, "ωB97M-V in C-PCM": 50.7}, "energy_without_thermal_terms_by_ωB97M-V_kJ_per_mol": -5.4, "centre": "B6", "centre's_charge": 0.95, "centre's_neighbours": [{"atoms": "B6–O5", "group": "O(Si), which leaves", "length_ang": 1.397, "bond_order": 0.88, "charge": -0.88, "hydrogen_bonds_accepted": 0}, {"atoms": "B6–O7", "group": "OH", "length_ang": 1.388, "bond_order": 0.96, "charge": -0.76, "hydrogen_bonds_accepted": 0, "angle_from_the_leaving_atom": 119}, {"atoms": "B6–O8", "group": "OH", "length_ang": 1.421, "bond_order": 0.84, "charge": -0.69, "hydrogen_bonds_accepted": 1, "angle_from_the_leaving_atom": 116}, {"atoms": "B6–O10", "group": "OH₂", "length_ang": 1.925, "bond_order": 0.31, "charge": -0.66, "hydrogen_bonds_accepted": 0, "angle_from_the_leaving_atom": 99}]}, {"point": "intermediate 1", "what": "an adduct", "molecules": "BSiH₇O₇ + H₃O⁺", "free_energy_at_25_C_kJ_per_mol": {"ωB97M-V": 49.0, "PBE0-D3(BJ)": 46.9, "r²SCAN-D4": 47.2, "LC-ωPBE-D3(BJ)": 48.3, "CCSD(T)": 51.2, "ωB97M-V in C-PCM": 41.4}, "energy_without_thermal_terms_by_ωB97M-V_kJ_per_mol": -10.7, "centre": "B6", "centre's_charge": 0.94, "centre's_neighbours": [{"atoms": "B6–O5", "group": "O(Si), which leaves", "length_ang": 1.432, "bond_order": 0.83, "charge": -0.9, "hydrogen_bonds_accepted": 0}, {"atoms": "B6–O7", "group": "OH₂", "length_ang": 1.666, "bond_order": 0.48, "charge": -0.6, "hydrogen_bonds_accepted": 0, "angle_from_the_leaving_atom": 103}, {"atoms": "B6–O8", "group": "OH", "length_ang": 1.408, "bond_order": 0.92, "charge": -0.78, "hydrogen_bonds_accepted": 0, "angle_from_the_leaving_atom": 117}, {"atoms": "B6–O10", "group": "OH", "length_ang": 1.455, "bond_order": 0.77, "charge": -0.7, "hydrogen_bonds_accepted": 1, "angle_from_the_leaving_atom": 112}]}, {"point": "saddle 2", "what": "Between the two ends of its descents, H18 moves from O10 to O5.", "unstable_mode_per_cm": "407i", "that_mode_mostly_changes": ["O5–H18", "O10–H18"], "free_energy_at_25_C_kJ_per_mol": {"ωB97M-V": 68.3, "PBE0-D3(BJ)": 68.4, "r²SCAN-D4": 67.1, "LC-ωPBE-D3(BJ)": 66.8, "CCSD(T)": 71.8, "ωB97M-V in C-PCM": 66.4}, "energy_without_thermal_terms_by_ωB97M-V_kJ_per_mol": 15.4, "note": "By ωB97M-V, with the thermal terms, it lies under a neighbouring minimum, and so is no barrier from that side.", "centre": "B6", "centre's_charge": 0.93, "centre's_neighbours": [{"atoms": "B6–O5", "group": "O(Si), which leaves", "length_ang": 1.528, "bond_order": 0.64, "charge": -0.82, "hydrogen_bonds_accepted": 1}, {"atoms": "B6–O7", "group": "OH", "length_ang": 1.402, "bond_order": 0.93, "charge": -0.77, "hydrogen_bonds_accepted": 0, "angle_from_the_leaving_atom": 113}, {"atoms": "B6–O8", "group": "OH", "length_ang": 1.416, "bond_order": 0.89, "charge": -0.78, "hydrogen_bonds_accepted": 0, "angle_from_the_leaving_atom": 112}, {"atoms": "B6–O9", "group": "OH₂", "length_ang": 1.604, "bond_order": 0.53, "charge": -0.58, "hydrogen_bonds_accepted": 0, "angle_from_the_leaving_atom": 100}], "other_changing_bonds": [{"atoms": "O5–H18", "length_ang": 1.213, "bond_order": 0.39}, {"atoms": "O10–H18", "length_ang": 1.199, "bond_order": 0.42}]}, {"point": "intermediate 2", "what": "an adduct", "molecules": "BSiH₈O₇⁺ + H₂O", "free_energy_at_25_C_kJ_per_mol": {"ωB97M-V": 71.6, "PBE0-D3(BJ)": 72.6, "r²SCAN-D4": 72.0, "LC-ωPBE-D3(BJ)": 70.8, "CCSD(T)": 74.2, "ωB97M-V in C-PCM": 66.3}, "energy_without_thermal_terms_by_ωB97M-V_kJ_per_mol": 14.6, "centre": "B6", "centre's_charge": 0.94, "centre's_neighbours": [{"atoms": "B6–O5", "group": "OH(Si), which leaves", "length_ang": 1.555, "bond_order": 0.59, "charge": -0.78, "hydrogen_bonds_accepted": 0}, {"atoms": "B6–O7", "group": "OH", "length_ang": 1.397, "bond_order": 0.94, "charge": -0.77, "hydrogen_bonds_accepted": 0, "angle_from_the_leaving_atom": 112}, {"atoms": "B6–O8", "group": "OH", "length_ang": 1.41, "bond_order": 0.9, "charge": -0.78, "hydrogen_bonds_accepted": 0, "angle_from_the_leaving_atom": 110}, {"atoms": "B6–O9", "group": "OH₂", "length_ang": 1.589, "bond_order": 0.55, "charge": -0.58, "hydrogen_bonds_accepted": 0, "angle_from_the_leaving_atom": 100}]}, {"point": "saddle 3", "what": "Between the two ends of its descents, B6–O5 breaks and H17 moves from O9 to O10.", "unstable_mode_per_cm": "383i", "that_mode_mostly_changes": ["O10–H17", "O9–H17"], "free_energy_at_25_C_kJ_per_mol": {"ωB97M-V": 73.6, "PBE0-D3(BJ)": 72.7, "r²SCAN-D4": 72.3, "LC-ωPBE-D3(BJ)": 74.2, "CCSD(T)": 79.4, "ωB97M-V in C-PCM": 69.2}, "energy_without_thermal_terms_by_ωB97M-V_kJ_per_mol": 19.5, "centre": "B6", "centre's_charge": 0.95, "centre's_neighbours": [{"atoms": "B6–O5", "group": "OH(Si), which leaves", "length_ang": 1.796, "bond_order": 0.37, "charge": -0.77, "hydrogen_bonds_accepted": 0}, {"atoms": "B6–O7", "group": "OH", "length_ang": 1.385, "bond_order": 0.97, "charge": -0.76, "hydrogen_bonds_accepted": 0, "angle_from_the_leaving_atom": 105}, {"atoms": "B6–O8", "group": "OH", "length_ang": 1.401, "bond_order": 0.92, "charge": -0.76, "hydrogen_bonds_accepted": 1, "angle_from_the_leaving_atom": 102}, {"atoms": "B6–O9", "group": "OH₂", "length_ang": 1.47, "bond_order": 0.73, "charge": -0.63, "hydrogen_bonds_accepted": 0, "angle_from_the_leaving_atom": 97}], "other_changing_bonds": [{"atoms": "O9–H17", "length_ang": 1.167, "bond_order": 0.45}, {"atoms": "O10–H17", "length_ang": 1.252, "bond_order": 0.38}]}, {"point": "the products' complex", "molecules": "SiH₄O₄ + BH₃O₃ + H₃O⁺", "free_energy_at_25_C_kJ_per_mol": {"ωB97M-V": 32.6, "PBE0-D3(BJ)": 28.0, "r²SCAN-D4": 31.8, "LC-ωPBE-D3(BJ)": 33.6, "CCSD(T)": 31.6, "ωB97M-V in C-PCM": 31.4}, "energy_without_thermal_terms_by_ωB97M-V_kJ_per_mol": -27.0, "centre": "B6", "centre's_charge": 1.02, "centre's_neighbours": [{"atoms": "B6–O5", "group": "OH(Si), which leaves", "length_ang": 4.728, "bond_order": 0, "charge": -0.92, "hydrogen_bonds_accepted": 0}, {"atoms": "B6–O7", "group": "OH", "length_ang": 1.371, "bond_order": 0.98, "charge": -0.71, "hydrogen_bonds_accepted": 1}, {"atoms": "B6–O8", "group": "OH", "length_ang": 1.361, "bond_order": 1.04, "charge": -0.74, "hydrogen_bonds_accepted": 0}, {"atoms": "B6–O9", "group": "OH", "length_ang": 1.381, "bond_order": 0.93, "charge": -0.69, "hydrogen_bonds_accepted": 1}]}], "barrier": {"at_25_C_kJ_per_mol": {"ωB97M-V": 73.6, "PBE0-D3(BJ)": 72.7, "r²SCAN-D4": 72.3, "LC-ωPBE-D3(BJ)": 74.2, "CCSD(T)": 79.4, "ωB97M-V in C-PCM": 69.2}, "range_over_the_methods_kJ_per_mol": 10.2, "that_range_as_percent_of_ωB97M-V's_barrier": 14, "by_ωB97M-V_it_runs": "from the separate reactants to saddle 3", "its_parts_by_ωB97M-V_kJ_per_mol": {"energy_in_a_vacuum": -72.8, "the_continuum": 92.3, "zero_point_energy": 6.0, "thermal_enthalpy": -2.5, "minus_T_times_entropy": 50.6}, "the_same_rise_by_the_structures'_B3LYP-D4_kJ_per_mol": 73.1}, "rates": [{"celsius": 25, "barrier_by_ωB97M-V_kJ_per_mol": 73.6, "log10_of_the_rate_per_second_with_1_mol_per_L_of_etchant": {"ωB97M-V": -0.1, "PBE0-D3(BJ)": 0.1, "r²SCAN-D4": 0.1, "LC-ωPBE-D3(BJ)": -0.2, "CCSD(T)": -1.1, "ωB97M-V in C-PCM": 0.7}, "log10_of_the_dilute_rate_constant_from_the_separate_reactants_by_ωB97M-V_L_per_mol_s": -0.1}, {"celsius": 80, "barrier_by_ωB97M-V_kJ_per_mol": 82.8, "log10_of_the_rate_per_second_with_1_mol_per_L_of_etchant": {"ωB97M-V": 0.6, "PBE0-D3(BJ)": 0.8, "r²SCAN-D4": 0.8, "LC-ωPBE-D3(BJ)": 0.5, "CCSD(T)": -0.2, "ωB97M-V in C-PCM": 1.3}}, {"celsius": 160, "barrier_by_ωB97M-V_kJ_per_mol": 96.1, "log10_of_the_rate_per_second_with_1_mol_per_L_of_etchant": {"ωB97M-V": 1.4, "PBE0-D3(BJ)": 1.5, "r²SCAN-D4": 1.5, "LC-ωPBE-D3(BJ)": 1.3, "CCSD(T)": 0.7, "ωB97M-V in C-PCM": 1.9}}], "net_reaction": {"about": "That bond's reaction with the neutral reagent, between separate molecules in the continuum with no explicit water, each at 1 mol/L but for water, which is pure. Against eight measured equilibria, ωB97M-V's net reactions are 28 kJ/mol (109%) too favourable for the four in which HF replaces a borate's OH, and 6 (47%) off on average for the rest.", "smiles": "O + OB(O)O[Si](O)(O)O >> OB(O)O + O[Si](O)(O)O", "free_energy_at_25_C_kJ_per_mol": {"ωB97M-V": -10.5, "PBE0-D3(BJ)": -11.5, "r²SCAN-D4": -11.2, "LC-ωPBE-D3(BJ)": -10.7, "CCSD(T)": -9.6, "ωB97M-V in C-PCM": -9.5}, "energy_without_thermal_terms_by_ωB97M-V_kJ_per_mol": 4.2}, "starts_in_the_search": 9716, "series": ["B–OSi(OH)₃, with OH or F on the centre, in which what changes is the number of F groups on the centre", "B(OH)₂ bound to a bridge, in which what changes is the group that leaves", "B(OH)₂–OSi(OH)₃ with each etchant"], "structures_ang": {"the separate cluster": ["O 2.422 1.452 0.560", "B 1.533 0.458 0.258", "O 1.956 -0.838 0.142", "O 0.203 0.745 0.060", "Si -1.135 -0.137 -0.262", "O -1.400 -1.011 1.094", "O -0.992 -1.056 -1.603", "O -2.360 0.864 -0.652", "H 2.009 2.328 0.617", "H 2.907 -0.954 0.293", "H -2.158 -1.614 1.121", "H -0.351 -1.783 -1.606", "H -2.633 1.546 -0.021"], "the reactants' complex": ["O -1.740 1.108 0.339", "Si -0.636 1.288 -0.843", "O -0.934 2.664 -1.652", "O -0.735 -0.058 -1.782", "O 0.878 1.485 -0.287", "B 1.842 0.998 0.544", "O 1.590 -0.117 1.320", "O 3.067 1.589 0.637", "O -0.325 -1.876 1.649", "O -1.348 -2.390 -0.518", "H -1.772 0.290 0.858", "H -1.782 2.779 -2.107", "H -0.127 -0.171 -2.530", "H 2.339 -0.383 1.878", "H 3.162 2.367 0.065", "H 0.377 -1.162 1.521", "H -1.004 -1.527 2.254", "H -0.788 -2.119 0.681", "H -1.147 -1.610 -1.094", "H -0.916 -3.154 -0.933"], "saddle 1": ["O -0.692 -1.022 -1.614", "Si 0.393 0.226 -1.653", "O 1.862 -0.455 -1.825", "O 0.165 1.210 -2.932", "O 0.184 1.041 -0.283", "B 0.101 0.983 1.110", "O 0.726 1.961 1.869", "O -1.136 0.515 1.632", "O -2.155 -1.442 0.470", "O 1.157 -0.598 1.415", "H -0.746 -1.642 -2.359", "H 2.628 0.100 -2.037", "H -0.607 1.796 -2.955", "H 1.481 2.360 1.413", "H -1.778 -0.653 1.058", "H -1.925 -2.287 0.900", "H -1.624 -1.382 -0.399", "H -1.233 0.632 2.590", "H 2.106 -0.456 1.260", "H 1.092 -0.888 2.341"], "intermediate 1": ["O -0.615 2.921 0.719", "Si 0.084 1.538 0.232", "O 1.246 1.194 1.349", "O 0.683 1.623 -1.296", "O -0.907 0.273 0.198", "B -0.999 -0.986 -0.479", "O -0.653 -0.583 -2.058", "O -2.261 -1.609 -0.496", "O 1.474 -1.360 1.859", "O 0.048 -1.906 -0.063", "H -1.251 3.370 0.140", "H 1.922 1.843 1.598", "H 1.310 2.304 -1.581", "H -0.006 0.163 -2.117", "H -2.973 -0.997 -0.734", "H 1.055 -1.603 2.705", "H 0.829 -1.677 1.042", "H 1.484 -0.351 1.802", "H -0.158 -2.839 -0.221", "H -0.311 -1.318 -2.598"], "saddle 2": ["O -1.244 2.374 -0.395", "Si -0.580 1.015 -0.973", "O -1.691 0.437 -2.001", "O 0.914 1.198 -1.622", "O -0.249 -0.019 0.288", "B 0.543 -1.313 0.109", "O 0.525 -2.119 1.257", "O 0.214 -1.961 -1.106", "O 2.016 -0.718 -0.107", "O -0.914 0.484 2.551", "H -0.715 2.993 0.132", "H -1.548 -0.446 -2.377", "H 1.048 1.572 -2.507", "H 0.698 -1.642 2.080", "H -0.554 -2.542 -1.011", "H 2.006 -0.005 -0.796", "H 2.673 -1.387 -0.375", "H -0.593 0.253 1.420", "H -0.666 1.395 2.793", "H -1.883 0.430 2.641"], "intermediate 2": ["O -1.216 2.396 -0.388", "Si -0.582 1.035 -0.984", "O -1.717 0.457 -1.979", "O 0.908 1.178 -1.639", "O -0.243 -0.008 0.287", "B 0.565 -1.325 0.108", "O 0.528 -2.117 1.259", "O 0.219 -1.952 -1.106", "O 2.020 -0.719 -0.101", "O -0.929 0.497 2.582", "H -0.672 3.016 0.122", "H -1.593 -0.424 -2.367", "H 1.050 1.521 -2.535", "H 0.729 -1.642 2.078", "H -0.551 -2.532 -1.011", "H 2.012 -0.015 -0.799", "H 2.690 -1.384 -0.346", "H -0.557 0.236 1.308", "H -0.778 1.430 2.811", "H -1.883 0.350 2.699"], "saddle 3": ["O -0.353 1.856 2.543", "Si -0.598 0.656 1.488", "O 0.353 -0.608 1.899", "O -2.174 0.308 1.363", "O -0.031 1.071 -0.034", "B -0.329 0.152 -1.549", "O -0.718 1.099 -2.482", "O -1.263 -0.802 -1.123", "O 1.050 -0.306 -1.765", "O 1.984 -1.671 -0.004", "H -0.937 2.631 2.561", "H 0.204 -1.100 2.723", "H -2.414 -0.217 0.576", "H -1.680 1.201 -2.531", "H -0.874 -1.650 -0.865", "H 0.611 1.797 -0.131", "H 1.541 -0.987 -0.954", "H 1.234 -0.614 -2.669", "H 1.478 -1.367 0.794", "H 2.916 -1.448 0.159"], "the products' complex": ["O -0.354 -1.600 -0.724", "Si -0.312 -0.688 -2.061", "O 1.032 0.271 -1.914", "O -0.243 -1.653 -3.372", "O -1.559 0.341 -2.259", "B -0.632 0.639 2.368", "O -0.898 -0.549 1.736", "O -1.393 1.202 3.346", "O 0.513 1.293 1.957", "O 2.290 0.570 0.279", "H -0.495 -1.185 0.160", "H 1.237 0.938 -2.590", "H 0.379 -2.396 -3.393", "H -1.698 -1.004 2.042", "H -2.187 0.701 3.588", "H 0.690 2.131 2.414", "H 1.813 0.443 -0.625", "H -2.439 -0.003 -2.472", "H 2.675 -0.286 0.545", "H 1.581 0.835 0.975"]}, "run_times": ["search by a learned potential (OrbMol-v2) plus a model of solvation, 2 runs (13 to 20 atoms): 172 to 1,128 s each on 16 vCPUs (AMD EPYC).", "convergence of saddles, with the descents to their ends, by B3LYP-D4 in C-PCM water, in PySCF, 4 runs (20 atoms): 324 to 1,091 s each on 8 vCPUs (AMD EPYC).", "relaxation of the lowest candidates by B3LYP-D4 in C-PCM water, in PySCF, 4 runs (20 atoms): 200 to 281 s each on 8 vCPUs (AMD EPYC, Intel Xeon).", "vibrations by B3LYP-D4 in C-PCM water, in PySCF, 8 runs (13 to 20 atoms): 165 to 406 s each on 16 vCPUs (AMD EPYC, Intel Xeon).", "def2-TZVPD single points in PySCF, in four functionals in SMD water, and in ωB97M-V also in C-PCM and a vacuum, 14 runs (3 to 20 atoms): 18 to 683 s each on 4 vCPUs (AMD EPYC, Intel Xeon).", "relaxation of the lowest candidates by B3LYP-D4 in C-PCM water, in PySCF, 5 runs (3 to 13 atoms): 15 to 233 s each on 4 vCPUs (AMD EPYC).", "search by a learned potential (OrbMol-v2) plus a model of solvation, 4 runs (3 to 9 atoms): 10 to 208 s each on 4 vCPUs (AMD EPYC).", "vibrations by B3LYP-D4 in C-PCM water, in PySCF, 4 runs (3 to 9 atoms): 7 to 62 s each on 4 vCPUs (AMD EPYC)."]}